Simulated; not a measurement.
{"formula": "Ce2Ni3PtSi4", "space_group": "P-4m2", "property": "band gap", "method": {"name": "HSE06, without phonons or spin–orbit coupling", "program": "dft", "known_error": "In our tests HSE06 closed several narrow gaps, of up to 0.3 eV, and an optical one of 0.75 eV. A zero can also be false where the real crystal has a lower symmetry."}, "notes": ["The remaining notes are on the crystal's structure and ground state.", "r²SCAN leaves the 4f electron of trivalent Ce at the Fermi level, which can make an insulator a metal. A partly filled 4f shell has several states in r²SCAN, and a calculation can end in one that is up to 0.1 eV per atom above the lowest."], "caution": "Some of these results are doubtful; see the notes after them.", "values": {"band_gap_eV": 0.0}, "structure": {"cell": {"a": 4.044, "c": 9.635}, "sites": [["Ce", "2g", 0, 0.5, 0.2585], ["Ni", "1a", 0, 0, 0], ["Ni", "2g", 0, 0.5, 0.6197], ["Pt", "1b", 0.5, 0.5, 0], ["Si", "1c", 0.5, 0.5, 0.5], ["Si", "1d", 0, 0, 0.5], ["Si", "2g", 0, 0.5, 0.8618]], "relaxed_in": "r²SCAN", "starting_structure": "a calculated one from the Alexandria database"}, "ground_state": {"method": "r²SCAN", "program": "dft", "energy_above_hull_meV_per_atom": 2, "band_gap_eV": 0.0, "band_gap_with_spin_orbit_eV": 0.0, "magnetic_order": "antiferromagnetic"}, "notes_on_the_results": {"notes": ["The moments change markedly in HSE06: one on Ce is 0.94 μB and has turned over, against 0.51 μB in r²SCAN.", "The remaining notes are on the crystal's structure and ground state.", "DFT often gives a metal weak moments that the real one lacks, so this one's may not be real."]}, "run_times": {"this_property": ["HSE06 single point with band energies, 2 runs (40 atoms, 18 k-points, bands at 10 k-points, spin-polarised): 73 min to 2.0 h each on 32 vCPUs.", "PBEsol+U single point (40 atoms, 12 k-points, spin-polarised): 6.4 min on 16 vCPUs (Intel Xeon).", "PBEsol+U single point (40 atoms, 12 k-points, spin-polarised): 16 min on 4 vCPUs (Intel Xeon).", "PBEsol+U search for the lowest filling of the orbitals (40 atoms, 12 k-points, spin-polarised, light settings): 9.2 min on 16 vCPUs (Intel Xeon).", "Together these used 107 vCPU-hours."]}}